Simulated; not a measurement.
{"material": "amorphous Si₀.₈Hf₀.₂O₂ on monolayer MoS₂", "family": "amorphous insulators on monolayer channels", "design": {"channel": "MoS2", "host": "Si", "guest": "Hf", "share": 0.2, "nitrogen": 0}, "what": "one periodic stack of amorphous Si₀.₈Hf₀.₂O₂ and monolayer MoS₂, with two interfaces", "formula": "Hf8Mo12H8O84S24Si32", "method": "A stack is periodic, with one perfect trigonal prismatic sheet of 12 formula units between the two faces of a film of the insulator. The film was melted and quenched alone by the learned potential PET-MAD, with every mass set to 25 u, and four hydrogens on each face, which extra anions balance (two H₂O in an oxide). Restraints kept it within 21 Å, the anions apart, and each hydrogen on an anion near its face. That potential, with D3's dispersion, laid the sheet on the film and set the stack's height. Then r²SCAN+rVV10 relaxed its atoms for up to about eight steps at Γ, and r²SCAN at one other k-point lined up the sheet and the film's middle by the potentials at their atoms. The insulator's edges are medians over 6 cells of the glass alone, which PET-MAD quenched and r²SCAN relaxed. They are from PBE0 with 1/ε∞ of exact exchange, in one snapshot of PET-MAD's zero-point and 300 K vibrations. The sheet is cut from the 2H crystal, as r²SCAN+rVV10 relaxes that. Its edges are the free sheet's in HSE06, each moved as spin–orbit coupling moves r²SCAN's. The code is our DFT code, but for the crystal, the spin–orbit shifts and the glass's ε∞, which are VASP's.", "check_against_measurements": {"summary": "This method failed its check, against 20 barriers for holes by photoemission on MoS₂ and WS₂ of one or more layers. A change of insulator was 1.31 eV off (root mean square), where 0.5 was allowed and predicting no change gives 1.28. The values were 1.0 eV off, and the worst, one each of TiO₂ and ZnO, 2.5 eV. Three changes of channel on silica were 0.95 eV off, against 0.57. Six conduction edges by internal photoemission were from 0.4 eV too low to 1.4 eV too high. These figures are from before hydrogen was tethered to the anions in the melt. The channel's gap, which the barrier for electrons subtracts, is unchecked, as are the density, the permittivity and the bonds.", "properties": {}}, "caveats": ["The barriers rest on the dipoles of the film's faces, which the potential and the assumed amount of hydrogen set, and the standard errors leave that out. The potential feels no long-range field, and nothing keeps a film unpolarised. So a stack's barriers are for the film's middle, between faces whose own can differ by 2 eV. An insulator that is grown on a sheet may meet it quite differently, and its screening of the sheet's gap isn't included.", "A stack has a gap if r²SCAN gives it over 0.3 eV at its one k-point. The others are averaged in, and the mean is unsound if they are the majority.", "By our own rule, a cell is partly crystallised if its cations' strongest Bragg peak is over half a perfect crystal's. Glassy ones have 0.15 to 0.4 of it, and some lie between.", "The hybrid's gaps of these glasses can miss those of real films by about 2 eV either way. Silica's is 9.9 eV against a measured 8.9 (Afanas'ev and Stesmans, 2000).", "The quick quench leaves defects in some films, such as molecules of water, or silicon with under four anions."], "against_photoemission": "This very pair wasn't compared. In the check's SiO₂ on monolayer MoS₂, the insulator's conduction edge over the channel's valence edge is 1.41 eV above one group's measured value. In the check's SiO₂ on multilayer MoS₂, the insulator's conduction edge over the channel's valence edge is 0.97 eV above one group's measured value. This design may miss by another amount.", "this_stack": {"electron_barrier_ev": 2.358, "hole_barrier_ev": 4.512, "r2scan_gap_at_one_k_point_ev": 2.121}, "mean_of_all_stacks": {"electron_barrier_ev": 3.013, "hole_barrier_ev": 3.854, "percent_with_a_gap": 100.0}, "partly_crystallised": false, "strongest_bragg_peak_of_the_cations": 0.271, "closest_pair_across_without_hydrogen": {"atoms": "S–O", "angstrom": 2.8}, "hydrogens_on_no_anion": 0, "oxygens_with_two_or_more_hydrogens": 3, "silicons_with_under_four_anions": 0, "quench_ps": 13.8, "structure_from_learned_potential": {"lattice_angstrom": [[11.0, 0.0, 0.0], [-5.5, 9.526, 0.0], [0.0, 0.0, 26.872]], "sites_fractional": [["Mo", 0.1481, 0.6784, 0.054], ["S", 0.8136, 0.3455, 0.9958], ["S", 0.8153, 0.3456, 0.1115], ["Mo", 0.315, 0.0114, 0.055], ["S", 0.9814, 0.6798, 0.9966], ["S", 0.9818, 0.678, 0.1122], ["Mo", 0.1473, 0.1785, 0.0546], ["S", 0.8146, 0.8439, 0.9967], ["S", 0.8142, 0.8462, 0.1126], ["Mo", 0.3146, 0.5129, 0.0546], ["S", 0.9817, 0.1778, 0.9956], ["S", 0.9787, 0.1802, 0.1104], ["Mo", 0.481, 0.845, 0.0544], ["S", 0.1498, 0.5132, 0.9959], ["S", 0.1468, 0.5113, 0.1118], ["Mo", 0.4813, 0.3453, 0.0546], ["S", 0.1481, 0.0106, 0.998], ["S", 0.1479, 0.0125, 0.1128], ["Mo", 0.6474, 0.6785, 0.0547], ["S", 0.3148, 0.347, 0.9975], ["S", 0.3142, 0.3458, 0.1123], ["Mo", 0.8136, 0.0111, 0.0537], ["S", 0.4813, 0.679, 0.9967], ["S", 0.4808, 0.679, 0.1124], ["Mo", 0.6478, 0.1779, 0.0541], ["S", 0.315, 0.8459, 0.9965], ["S", 0.3143, 0.8444, 0.1124], ["Mo", 0.8146, 0.5123, 0.0542], ["S", 0.4808, 0.1779, 0.9969], ["S", 0.4822, 0.1792, 0.1124], ["Mo", 0.9808, 0.8445, 0.055], ["S", 0.6474, 0.5122, 0.9966], ["S", 0.6477, 0.5117, 0.1122], ["Mo", 0.9815, 0.346, 0.0529], ["S", 0.6467, 0.0106, 0.9963], ["S", 0.648, 0.0119, 0.112], ["O", 0.8295, 0.3038, 0.7291], ["O", 0.6082, 0.6974, 0.6335], ["O", 0.2947, 0.1811, 0.9032], ["O", 0.1636, 0.1289, 0.5517], ["O", 0.0694, 0.9014, 0.4995], ["O", 0.8463, 0.9193, 0.3548], ["Si", 0.1036, 0.8107, 0.2797], ["Si", 0.4209, 0.8621, 0.6848], ["Si", 0.0575, 0.0398, 0.248], ["Si", 0.1701, 0.4474, 0.7739], ["Si", 0.6252, 0.5815, 0.354], ["O", 0.8599, 0.4148, 0.5239], ["O", 0.5749, 0.2785, 0.5542], ["Hf", 0.6853, 0.6986, 0.4672], ["O", 0.9172, 0.218, 0.3572], ["O", 0.1554, 0.4124, 0.7146], ["Si", 0.2095, 0.0489, 0.5106], ["O", 0.9694, 0.7794, 0.3137], ["O", 0.5692, 0.1071, 0.7957], ["O", 0.6287, 0.863, 0.5593], ["O", 0.3889, 0.7209, 0.6545], ["Si", 0.5759, 0.0584, 0.3466], ["O", 0.7017, 0.6755, 0.305], ["Si", 0.1384, 0.8562, 0.6803], ["Si", 0.3861, 0.1731, 0.857], ["Si", 0.8859, 0.4229, 0.7715], ["O", 0.4322, 0.7889, 0.4927], ["Si", 0.1088, 0.5428, 0.2804], ["Si", 0.6556, 0.2279, 0.8401], ["O", 0.8937, 0.9265, 0.2602], ["O", 0.5498, 0.2412, 0.4617], ["O", 0.6283, 0.0989, 0.8794], ["O", 0.4623, 0.4417, 0.2505], ["Si", 0.4932, 0.9923, 0.8427], ["O", 0.9967, 0.2696, 0.5587], ["O", 0.1345, 0.946, 0.2435], ["Hf", 0.7238, 0.4752, 0.5449], ["O", 0.3143, 0.7833, 0.3987], ["O", 0.0261, 0.1507, 0.437], ["Hf", 0.841, 0.0528, 0.4001], ["O", 0.2258, 0.2216, 0.7228], ["O", 0.4646, 0.1092, 0.3619], ["O", 0.4716, 0.5734, 0.3572], ["O", 0.8024, 0.3548, 0.8239], ["O", 0.9762, 0.7796, 0.8243], ["O", 0.4072, 0.8209, 0.7434], ["O", 0.0117, 0.4842, 0.605], ["O", 0.956, 0.4376, 0.3062], ["Si", 0.1901, 0.2338, 0.4442], ["O", 0.3135, 0.5817, 0.7922], ["O", 0.579, 0.7325, 0.7783], ["O", 0.3076, 0.323, 0.3982], ["O", 0.3634, 0.532, 0.5867], ["O", 0.6571, 0.0446, 0.3943], ["O", 0.8946, 0.0975, 0.6561], ["Si", 0.972, 0.9223, 0.8397], ["O", 0.5999, 0.0606, 0.5117], ["O", 0.3344, 0.2094, 0.8062], ["Hf", 0.2516, 0.6641, 0.4601], ["O", 0.1786, 0.2728, 0.6317], ["O", 0.0337, 0.7069, 0.56], ["O", 0.9057, 0.2135, 0.2585], ["Hf", 0.2089, 0.3597, 0.5571], ["O", 0.2344, 0.8648, 0.3168], ["O", 0.5745, 0.9955, 0.6743], ["O", 0.2463, 0.5156, 0.4167], ["Si", 0.993, 0.4143, 0.5493], ["O", 0.36, 0.0123, 0.8584], ["O", 0.3954, 0.4818, 0.6785], ["Si", 0.7452, 0.8432, 0.7762], ["O", 0.8056, 0.5403, 0.6092], ["O", 0.02, 0.9679, 0.896], ["Si", 0.4383, 0.7403, 0.7869], ["O", 0.4557, 0.8331, 0.837], ["Si", 0.0085, 0.7338, 0.5026], ["O", 0.1587, 0.3124, 0.8028], ["Hf", 0.0158, 0.0526, 0.6157], ["O", 0.7039, 0.8958, 0.4671], ["O", 0.8389, 0.6476, 0.4901], ["O", 0.2515, 0.1254, 0.454], ["O", 0.8243, 0.7712, 0.7475], ["O", 0.2471, 0.6352, 0.3146], ["O", 0.6924, 0.1849, 0.3107], ["O", 0.3516, 0.0448, 0.5234], ["O", 0.0784, 0.6242, 0.8916], ["O", 0.0468, 0.4782, 0.7884], ["O", 0.7281, 0.6704, 0.3997], ["O", 0.7682, 0.9863, 0.7514], ["Si", 0.3792, 0.5004, 0.4064], ["O", 0.0848, 0.6654, 0.2528], ["Si", 0.9411, 0.7304, 0.7659], ["Si", 0.0689, 0.2606, 0.249], ["O", 0.4839, 0.9027, 0.3214], ["O", 0.8782, 0.5632, 0.759], ["Si", 0.6922, 0.7695, 0.5829], ["O", 0.1201, 0.1756, 0.2885], ["O", 0.1455, 0.5037, 0.5206], ["O", 0.8145, 0.6304, 0.2125], ["O", 0.8588, 0.873, 0.5883], ["O", 0.0878, 0.6882, 0.4646], ["O", 0.6541, 0.6366, 0.5436], ["O", 0.1012, 0.9657, 0.6542], ["O", 0.5537, 0.2858, 0.8607], ["O", 0.3024, 0.9049, 0.6734], ["Si", 0.8497, 0.8244, 0.309], ["Si", 0.5204, 0.1525, 0.5138], ["Si", 0.9759, 0.6094, 0.6098], ["O", 0.8097, 0.8824, 0.8324], ["O", 0.255, 0.343, 0.4886], ["Si", 0.5884, 0.9074, 0.5071], ["Si", 0.4374, 0.6089, 0.6383], ["O", 0.5881, 0.4196, 0.3627], ["O", 0.0652, 0.0427, 0.7984], ["Hf", 0.4615, 0.2513, 0.4009], ["Si", 0.863, 0.2643, 0.3094], ["Si", 0.3217, 0.7941, 0.3396], ["O", 0.0895, 0.828, 0.7379], ["Si", 0.1933, 0.1936, 0.7822], ["O", 0.0711, 0.1544, 0.2042], ["O", 0.0459, 0.6997, 0.6578], ["Hf", 0.7653, 0.11, 0.7016], ["O", 0.1484, 0.4337, 0.2491], ["Si", 0.2393, 0.3453, 0.6857], ["O", 0.4917, 0.5526, 0.4524], ["H", 0.8597, 0.5793, 0.2234], ["H", 0.388, 0.347, 0.2563], ["H", 0.7246, 0.5863, 0.2292], ["H", 0.4228, 0.499, 0.2604], ["H", 0.0532, 0.6881, 0.8764], ["H", 0.069, 0.5618, 0.8648], ["H", 0.3166, 0.27, 0.9177], ["H", 0.1151, 0.0434, 0.9026]]}, "structure_after_r2scan": {"lattice_angstrom": [[11.0, 0.0, 0.0], [-5.5, 9.526, 0.0], [0.0, 0.0, 26.872]], "sites_fractional": [["Mo", 0.1636, 0.7189, 0.0557], ["S", 0.829, 0.3853, 0.9974], ["S", 0.8313, 0.3863, 0.1141], ["Mo", 0.3307, 0.0517, 0.0567], ["S", 0.9965, 0.7193, 0.9979], ["S", 0.9973, 0.7176, 0.1142], ["Mo", 0.1626, 0.2183, 0.0566], ["S", 0.8297, 0.8844, 0.9985], ["S", 0.8297, 0.8854, 0.115], ["Mo", 0.3301, 0.5522, 0.0562], ["S", 0.9965, 0.2178, 0.9976], ["S", 0.9956, 0.2219, 0.1129], ["Mo", 0.4967, 0.8853, 0.0564], ["S", 0.1649, 0.5531, 0.9975], ["S", 0.1628, 0.552, 0.1139], ["Mo", 0.4969, 0.3848, 0.0564], ["S", 0.1628, 0.0504, 0.9997], ["S", 0.1638, 0.0517, 0.1146], ["Mo", 0.6631, 0.7184, 0.0566], ["S", 0.3298, 0.3848, 0.9985], ["S", 0.3297, 0.3851, 0.1146], ["Mo", 0.8298, 0.0517, 0.0562], ["S", 0.4971, 0.719, 0.9983], ["S", 0.4961, 0.7183, 0.1146], ["Mo", 0.664, 0.2187, 0.0564], ["S", 0.3308, 0.8862, 0.9979], ["S", 0.3294, 0.8842, 0.1145], ["Mo", 0.8299, 0.5521, 0.0559], ["S", 0.4973, 0.2179, 0.9985], ["S", 0.4976, 0.2189, 0.1148], ["Mo", 0.996, 0.8844, 0.0569], ["S", 0.6627, 0.552, 0.9981], ["S", 0.663, 0.5511, 0.1142], ["Mo", 0.9968, 0.3865, 0.055], ["S", 0.6633, 0.0515, 0.9984], ["S", 0.6637, 0.0519, 0.1146], ["O", 0.8283, 0.2946, 0.7291], ["O", 0.6064, 0.6879, 0.633], ["O", 0.2976, 0.1885, 0.9016], ["O", 0.1579, 0.1163, 0.5515], ["O", 0.0609, 0.8877, 0.4992], ["O", 0.8381, 0.9016, 0.3569], ["Si", 0.0898, 0.7919, 0.2783], ["Si", 0.4195, 0.852, 0.6839], ["Si", 0.0403, 0.0198, 0.2472], ["Si", 0.1679, 0.4399, 0.773], ["Si", 0.6143, 0.5626, 0.3543], ["O", 0.8549, 0.4023, 0.5236], ["O", 0.5685, 0.2665, 0.5527], ["Hf", 0.6766, 0.685, 0.4668], ["O", 0.9051, 0.2013, 0.3573], ["O", 0.155, 0.4069, 0.7134], ["Si", 0.2012, 0.0351, 0.5103], ["O", 0.9624, 0.7659, 0.3155], ["O", 0.5653, 0.0995, 0.7948], ["O", 0.6216, 0.8509, 0.5586], ["O", 0.3869, 0.712, 0.6523], ["Si", 0.5638, 0.0396, 0.3463], ["O", 0.6922, 0.6597, 0.3065], ["Si", 0.135, 0.845, 0.6798], ["Si", 0.3868, 0.1748, 0.8562], ["Si", 0.8841, 0.4143, 0.7716], ["O", 0.4254, 0.7766, 0.4914], ["Si", 0.0964, 0.5246, 0.2791], ["Si", 0.6531, 0.2198, 0.8394], ["O", 0.8782, 0.9079, 0.2617], ["O", 0.5389, 0.2251, 0.4601], ["O", 0.6218, 0.0902, 0.8786], ["O", 0.4834, 0.431, 0.2554], ["Si", 0.4857, 0.9861, 0.8423], ["O", 0.9924, 0.257, 0.558], ["O", 0.1179, 0.9268, 0.2424], ["Hf", 0.7192, 0.463, 0.5444], ["O", 0.3033, 0.7659, 0.3964], ["O", 0.0161, 0.1369, 0.438], ["Hf", 0.831, 0.0375, 0.4001], ["O", 0.2215, 0.2124, 0.7214], ["O", 0.4501, 0.0873, 0.3622], ["O", 0.4634, 0.5594, 0.3585], ["O", 0.8024, 0.3441, 0.8238], ["O", 0.9772, 0.7714, 0.8241], ["O", 0.409, 0.8093, 0.7419], ["O", 0.0092, 0.4728, 0.604], ["O", 0.9456, 0.4212, 0.3065], ["Si", 0.1804, 0.2197, 0.4442], ["O", 0.3123, 0.5722, 0.7917], ["O", 0.5789, 0.7257, 0.7828], ["O", 0.2964, 0.3081, 0.3981], ["O", 0.3628, 0.5226, 0.5851], ["O", 0.6445, 0.0239, 0.3938], ["O", 0.8928, 0.0881, 0.6579], ["Si", 0.9779, 0.9162, 0.8401], ["O", 0.5925, 0.0479, 0.5111], ["O", 0.3364, 0.2099, 0.8046], ["Hf", 0.2449, 0.6523, 0.4587], ["O", 0.1745, 0.2645, 0.6308], ["O", 0.0237, 0.6918, 0.5591], ["O", 0.8883, 0.1941, 0.259], ["Hf", 0.2055, 0.3502, 0.5567], ["O", 0.2242, 0.8475, 0.3141], ["O", 0.5732, 0.9858, 0.6732], ["O", 0.236, 0.4991, 0.4173], ["Si", 0.9883, 0.4016, 0.5485], ["O", 0.3554, 0.0117, 0.8569], ["O", 0.3932, 0.4722, 0.6769], ["Si", 0.745, 0.8359, 0.779], ["O", 0.7996, 0.523, 0.6089], ["O", 0.0304, 0.9604, 0.8958], ["Si", 0.436, 0.7319, 0.7877], ["O", 0.4461, 0.8263, 0.8362], ["Si", 0.0, 0.72, 0.5017], ["O", 0.1523, 0.3022, 0.8009], ["Hf", 0.0118, 0.0435, 0.6165], ["O", 0.697, 0.8829, 0.4666], ["O", 0.8313, 0.6325, 0.489], ["O", 0.2412, 0.1099, 0.4532], ["O", 0.8211, 0.7626, 0.7489], ["O", 0.2361, 0.6169, 0.3129], ["O", 0.6798, 0.1703, 0.312], ["O", 0.3438, 0.0312, 0.5226], ["O", 0.1299, 0.6594, 0.8888], ["O", 0.0463, 0.4731, 0.7871], ["O", 0.7176, 0.6493, 0.4007], ["O", 0.7643, 0.9764, 0.7526], ["Si", 0.3699, 0.485, 0.407], ["O", 0.0727, 0.6471, 0.252], ["Si", 0.938, 0.7206, 0.7664], ["Si", 0.0504, 0.2396, 0.2483], ["O", 0.4736, 0.8855, 0.32], ["O", 0.8737, 0.5531, 0.7587], ["Si", 0.689, 0.7605, 0.5822], ["O", 0.1043, 0.1564, 0.2876], ["O", 0.1413, 0.4918, 0.52], ["O", 0.8225, 0.6373, 0.2198], ["O", 0.8551, 0.866, 0.5875], ["O", 0.0817, 0.6762, 0.4641], ["O", 0.6524, 0.6272, 0.5436], ["O", 0.098, 0.9549, 0.6534], ["O", 0.5553, 0.2831, 0.859], ["O", 0.2991, 0.8932, 0.6731], ["Si", 0.8403, 0.8071, 0.3102], ["Si", 0.5124, 0.1395, 0.5126], ["Si", 0.9706, 0.5959, 0.6093], ["O", 0.8157, 0.879, 0.8339], ["O", 0.2508, 0.3281, 0.4886], ["Si", 0.5813, 0.8948, 0.5063], ["Si", 0.4353, 0.5997, 0.637], ["O", 0.5742, 0.3997, 0.3638], ["O", 0.0678, 0.0339, 0.7974], ["Hf", 0.4449, 0.2297, 0.4], ["Si", 0.8504, 0.2487, 0.3097], ["Si", 0.3104, 0.7763, 0.337], ["O", 0.0849, 0.8161, 0.7371], ["Si", 0.1921, 0.1866, 0.7812], ["O", 0.0485, 0.1316, 0.2038], ["O", 0.0422, 0.6894, 0.6564], ["Hf", 0.7613, 0.0995, 0.7029], ["O", 0.1319, 0.4129, 0.2478], ["Si", 0.2365, 0.3372, 0.6848], ["O", 0.482, 0.5399, 0.4535], ["H", 0.8521, 0.5733, 0.2086], ["H", 0.4181, 0.3372, 0.2447], ["H", 0.7249, 0.5794, 0.229], ["H", 0.4357, 0.4831, 0.25], ["H", 0.0918, 0.7158, 0.8766], ["H", 0.1029, 0.5878, 0.8638], ["H", 0.3289, 0.2746, 0.92], ["H", 0.121, 0.0414, 0.904]]}, "definitions": "The barrier for holes is the channel's valence edge less the insulator's, and that for electrons is the insulator's conduction edge less the channel's. By our own rule, the glass's valence edge passes over one filled level for every 20 anions, which in oxides usually puts it 0.2 to 0.7 eV under the highest, and with nitrogen can put it further. Its conduction edge passes over up to as many empty levels that are spread over fewer than ten atoms.", "run_times": ["r²SCAN and HSE06 on the channel in our DFT code, 2 runs (3 to 12 atoms): 8 to 30 s each on 16 vCPUs (AMD EPYC, Intel Xeon).", "melt, quench and vibrations of the glass with PET-MAD, 6 runs (105 atoms): 878 to 936 s each on 4 vCPUs (Intel Xeon).", "r²SCAN relaxation of the glass in our DFT code, 6 runs (105 atoms): 92 to 231 s each on 16 vCPUs (AMD EPYC, Intel Xeon).", "levels of the glass in our DFT code, once with HSE06 and twice with dielectric-dependent PBE0, 6 runs (105 atoms): 227 to 608 s each on 16 vCPUs (AMD EPYC, Intel Xeon).", "melt and quench of the film with PET-MAD, 16 runs (132 atoms): 794 to 2,226 s each on 4 vCPUs (AMD EPYC, Intel Xeon).", "relaxation of the sheet on the film with PET-MAD and D3, 16 runs (168 atoms): 414 to 734 s each on 4 vCPUs (AMD EPYC).", "r²SCAN+rVV10 relaxation of the stack in our DFT code, 16 runs (168 atoms): 65 to 199 s each on 16 vCPUs (AMD EPYC, Intel Xeon)."]}